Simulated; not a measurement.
{"material": "amorphous Si₉₁B₉ oxynitride with 55% N", "family": "silicate glasses and oxynitrides", "design": {"base": "Si", "second": "B", "second_percent": 9, "third": null, "third_percent": 0, "fourth": null, "fourth_percent": 0, "nitrogen": 55}, "nominal_atomic_percent": {"B": 3.55, "N": 33.29, "O": 27.24, "Si": 35.92}, "method": "One cell of this glass, which learned potentials quenched from the melt and DFT then relaxed. One cell's values scatter about the glass's. Springs kept the hot anions from pairing. So fast a quench leaves more disorder than a real glass has, and the composition may really crystallise or unmix. VASP then calculated the cells in r²SCAN+rVV10 at one k-point, without spin. A cell counts as relaxed if no force is over 0.15 eV/Å. A learned potential proposes how the ions follow a strain or a field, and directions in which it slides are pinned. That can leave one cell's modulus a fifth too high. The moduli are Voigt's averages, an upper bound. Neighbours are counted within 1.32 times the cation's usual distance to its three nearest anions, and their means are over the cations. The mean bond length averages each kind of bond's median. The formation energy is from the elements' crystals and molecules, whose runs had their own cutoff and k-meshes, with no correction. The electrons' responses are plain r²SCAN's. The spectrum is of independent electrons on a finer mesh, with the empty bands raised by HSE06's shift. Tauc's line is fitted where α is 30,000 to 200,000 per cm, and no gap is given where it ends well below the cells' lowest transitions. The index is at 633 nm, from ε∞ in a finite field, with that spectrum's dispersion.", "check_against_measurements": {"summary": "Against measurements on dense films and bulk glasses of oxides and oxynitrides, this method's mean error, and its root-mean-square error in a change, were: density 1% low and 5% (45 cases); Young's modulus 18% low and 21% (29 cases); index 1% high and 3% (34 cases); dielectric constant κ 3% low and 37% (76 cases); Tauc gap 13% low and 23% (31 cases, and 1 with no value). Over amorphous materials of all sorts, they were 1% high and 2% for 50 bond lengths, and 1% high and 13% for 53 coordination numbers. No formation energy or thermal conductivity was compared.", "properties": {"density": {"bar": "met", "least_change_taken_as_resolved": "12%"}, "Young's modulus": {"bar": "missed, with an error in a change of 21% (23% among films), against a bar of 11% and 64% for predicting no change", "least_change_taken_as_resolved": "26%"}, "refractive index": {"bar": "missed, with an error in a change of 4.1% among films, against a bar of 3.5% and 19% for predicting no change", "least_change_taken_as_resolved": "7%"}, "dielectric constant κ": {"bar": "missed, with an error in a change of 37% (45% among films), against a bar of 15% and 90% for predicting no change", "least_change_taken_as_resolved": "57%"}, "Tauc gap": {"bar": "missed, with an error in a change of 23%, against a bar of 9% and 39% for predicting no change", "least_change_taken_as_resolved": "26%"}, "mean bond length": {"bar": "missed, with an error in a change of 2.7% among films, against a bar of 2% and 22% for predicting no change", "least_change_taken_as_resolved": "4%"}, "mean coordination number": {"bar": "missed, with an error in a change of 13% (15% among films), against a bar of 10% and 69% for predicting no change", "least_change_taken_as_resolved": "17%"}}}, "caution": "Some of these results are doubtful; see the notes after them.", "atoms_in_the_cell": {"B": 4, "N": 34, "O": 29, "Si": 37}, "density_g_per_cm3": 2.518, "youngs_modulus_gpa": 128.02, "mean_coordination": 3.951, "mean_bond_length_angstrom": 1.683, "formation_energy_ev_per_atom": -1.732, "static_dielectric_constant": 5.687, "refractive_index": 1.732, "tauc_gap_ev": 5.19, "bulk_modulus_gpa": 77.606, "shear_modulus_gpa": 52.25, "electronic_dielectric_constant": 2.936, "hse06_gap_between_levels_at_gamma_ev": 4.4, "failures": [], "structure_from_the_learned_potential": {"cubic_cell_side_angstrom": 11.012, "positions_angstrom": {"B": [[8.817, 2.285, 6.588], [4.743, 3.308, 9.568], [3.115, 10.737, 2.902], [7.208, 0.976, 3.996]], "N": [[6.571, 5.21, 4.859], [8.307, 2.114, 7.945], [5.257, 3.306, 6.302], [3.689, 1.021, 6.634], [6.698, 1.099, 2.593], [9.68, 4.935, 4.031], [4.759, 6.023, 7.056], [1.327, 8.138, 1.15], [10.39, 4.075, 1.247], [10.222, 1.827, 10.105], [0.572, 3.792, 5.86], [9.913, 7.221, 0.329], [10.488, 3.756, 8.319], [9.162, 1.572, 1.673], [9.298, 5.565, 6.288], [8.311, 8.825, 9.809], [7.993, 0.404, 10.268], [1.474, 1.717, 7.457], [10.799, 10.221, 0.158], [3.945, 5.192, 4.697], [2.525, 7.083, 3.374], [5.578, 10.532, 10.265], [4.961, 7.87, 4.708], [6.052, 1.059, 4.921], [1.488, 4.279, 3.415], [8.428, 8.061, 7.118], [10.878, 10.942, 3.122], [8.267, 3.808, 10.142], [2.285, 10.518, 1.707], [0.998, 10.551, 5.877], [5.777, 1.285, 8.149], [3.721, 3.353, 8.538], [10.104, 1.603, 6.416], [9.986, 10.421, 8.325]], "O": [[5.027, 3.086, 3.47], [5.021, 8.286, 8.659], [3.06, 6.54, 9.198], [10.704, 2.586, 3.572], [1.042, 6.176, 5.165], [8.269, 3.166, 5.692], [8.542, 0.933, 4.242], [3.359, 8.956, 10.567], [0.777, 8.193, 9.514], [3.907, 0.82, 2.894], [5.065, 2.34, 10.455], [0.212, 6.115, 2.227], [7.355, 5.49, 7.964], [3.14, 9.822, 3.936], [0.219, 8.451, 3.775], [7.457, 10.45, 7.765], [0.801, 6.14, 7.874], [0.702, 1.63, 1.214], [5.612, 4.392, 9.207], [7.366, 6.245, 10.442], [4.067, 8.571, 2.0], [0.506, 5.374, 10.323], [7.682, 10.091, 1.29], [2.655, 8.013, 7.394], [6.112, 8.394, 0.071], [3.309, 0.828, 9.337], [2.015, 1.728, 4.659], [9.487, 6.338, 8.932], [9.745, 9.996, 5.523]], "Si": [[2.815, 9.019, 1.068], [7.252, 4.905, 9.5], [7.132, 9.73, 10.783], [8.537, 6.504, 7.428], [7.766, 0.707, 1.258], [5.228, 4.061, 4.732], [1.038, 7.525, 2.723], [10.806, 4.424, 2.876], [10.351, 2.405, 0.706], [3.023, 1.822, 8.075], [1.087, 3.0, 4.448], [8.558, 9.306, 8.138], [9.784, 1.233, 3.235], [8.265, 4.739, 5.124], [5.162, 6.373, 5.296], [10.845, 5.306, 8.844], [2.357, 5.614, 4.223], [9.875, 0.13, 9.946], [0.039, 9.901, 4.511], [8.63, 7.223, 10.231], [10.464, 10.927, 6.711], [4.789, 4.376, 7.555], [0.672, 0.023, 1.534], [3.797, 8.278, 3.628], [4.921, 8.956, 10.141], [0.125, 8.497, 10.996], [7.381, 0.843, 8.553], [5.311, 1.549, 6.455], [5.255, 1.488, 3.399], [4.002, 7.228, 8.001], [1.733, 7.303, 8.554], [9.221, 2.901, 9.172], [0.191, 2.753, 7.118], [10.733, 5.263, 5.432], [2.108, 0.814, 6.031], [10.687, 5.684, 0.674], [4.911, 0.888, 9.6]]}}, "structure_relaxed_by_dft": {"cubic_cell_side_angstrom": 11.008, "positions_angstrom": {"B": [[8.807, 2.274, 6.579], [4.729, 3.315, 9.577], [3.108, 10.743, 2.889], [7.208, 0.971, 3.994]], "N": [[6.568, 5.214, 4.864], [8.304, 2.097, 7.94], [5.241, 3.3, 6.303], [3.684, 1.011, 6.641], [6.692, 1.101, 2.583], [9.68, 4.938, 4.034], [4.75, 6.026, 7.057], [1.334, 8.117, 1.138], [10.388, 4.079, 1.244], [10.213, 1.83, 10.104], [0.587, 3.794, 5.859], [9.914, 7.216, 0.331], [10.476, 3.753, 8.311], [9.16, 1.583, 1.673], [9.306, 5.558, 6.295], [8.316, 8.824, 9.807], [7.991, 0.401, 10.265], [1.467, 1.71, 7.449], [10.8, 10.218, 0.151], [3.948, 5.195, 4.696], [2.525, 7.088, 3.377], [5.574, 10.534, 10.289], [4.945, 7.887, 4.732], [6.048, 1.052, 4.917], [1.492, 4.282, 3.417], [8.44, 8.049, 7.117], [10.879, 10.944, 3.117], [8.249, 3.799, 10.136], [2.28, 10.507, 1.698], [0.992, 10.543, 5.862], [5.767, 1.264, 8.15], [3.714, 3.355, 8.541], [10.099, 1.604, 6.401], [9.987, 10.42, 8.315]], "O": [[5.033, 3.087, 3.471], [5.03, 8.292, 8.661], [3.058, 6.532, 9.19], [10.711, 2.588, 3.57], [1.05, 6.181, 5.165], [8.256, 3.17, 5.691], [8.543, 0.944, 4.235], [3.364, 8.94, 10.564], [0.771, 8.192, 9.502], [3.903, 0.83, 2.881], [5.064, 2.344, 10.456], [0.217, 6.113, 2.225], [7.351, 5.487, 7.964], [3.132, 9.837, 3.935], [0.205, 8.446, 3.761], [7.454, 10.434, 7.764], [0.797, 6.134, 7.862], [0.709, 1.634, 1.211], [5.601, 4.407, 9.218], [7.364, 6.242, 10.446], [4.063, 8.572, 2.012], [0.517, 5.373, 10.318], [7.704, 10.087, 1.295], [2.655, 8.028, 7.397], [6.116, 8.39, 0.079], [3.303, 0.824, 9.341], [2.019, 1.72, 4.661], [9.485, 6.33, 8.938], [9.732, 9.997, 5.514]], "Si": [[2.817, 9.009, 1.067], [7.239, 4.907, 9.501], [7.14, 9.727, 10.786], [8.545, 6.493, 7.433], [7.766, 0.71, 1.253], [5.23, 4.06, 4.736], [1.041, 7.525, 2.717], [10.805, 4.426, 2.874], [10.352, 2.403, 0.703], [3.01, 1.816, 8.076], [1.102, 3.0, 4.447], [8.564, 9.298, 8.131], [9.787, 1.236, 3.233], [8.27, 4.741, 5.124], [5.156, 6.381, 5.299], [10.845, 5.296, 8.841], [2.362, 5.619, 4.221], [9.876, 0.133, 9.936], [0.03, 9.895, 4.501], [8.625, 7.224, 10.24], [10.462, 10.926, 6.704], [4.77, 4.378, 7.551], [0.672, 0.023, 1.527], [3.79, 8.29, 3.641], [4.929, 8.957, 10.146], [0.126, 8.495, 10.99], [7.373, 0.833, 8.552], [5.303, 1.539, 6.457], [5.256, 1.486, 3.389], [4.008, 7.238, 7.999], [1.729, 7.299, 8.547], [9.21, 2.898, 9.166], [0.189, 2.751, 7.11], [10.74, 5.265, 5.44], [2.111, 0.797, 6.029], [10.69, 5.684, 0.669], [4.907, 0.887, 9.61]]}}, "notes_on_the_results": {"known_limit": "Over the 6 cells of amorphous Si₉₁B₉ oxynitride with 55% N, 2 of the 21 B atoms have only two neighbours. The learned potential's fast quench often leaves such atoms, so boron's coordination here, and the properties that depend on it, needn't be a real glass's."}, "run_times": ["melt and quench on the learned potential PET-MAD-S 1.6 (with VASP's single points, to correct its pressure), 6 runs (99 to 104 atoms): 5,808 to 7,822 s each on 4 vCPUs (AMD EPYC).", "r²SCAN+rVV10 relaxation in VASP, 6 runs (99 to 104 atoms): 171 to 555 s each on 16 vCPUs (AMD EPYC, Intel Xeon).", "r²SCAN response to a field in VASP, 4 runs (99 to 104 atoms): 527 to 1,123 s each on 16 vCPUs (AMD EPYC, Intel Xeon).", "r²SCAN+rVV10 force constants in VASP, 4 runs (99 to 104 atoms): 421 to 791 s each on 16 vCPUs (AMD EPYC, Intel Xeon).", "r²SCAN+rVV10 elastic constants in VASP, 6 runs (99 to 104 atoms): 605 to 997 s each on 16 vCPUs (AMD EPYC, Intel Xeon).", "HSE06 levels in VASP, 4 runs (99 to 104 atoms): 70 to 136 s each on 16 vCPUs (AMD EPYC, Intel Xeon).", "r²SCAN optical spectrum in VASP, 4 runs (99 to 104 atoms): 287 to 577 s each on 16 vCPUs (AMD EPYC, Intel Xeon).", "r²SCAN response to a field in VASP (again, by damped steps, as the Born charges had missed their sum rule), 2 runs (99 to 104 atoms): 835 to 1,948 s each on 16 vCPUs (AMD EPYC, Intel Xeon)."]}